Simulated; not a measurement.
{"formula": "Li3Co3MnO8", "space_group": "C2/m", "property": "orbital make-up of the electronic states", "method": {"name": "r²SCAN+U (U = 2.3 eV on Co and 1.7 eV on Mn), with Löwdin's projections of the states", "program": "our DFT code", "known_error": "In our tests on eleven compounds of Cr to Ni, VASP's U, which acts on other orbitals than our DFT code's, gave the d states 1 to 9 points more of the valence edge, in one made the lowest empty state another band's, and moved the d states' centre up by up to 0.4 eV and the anion's p down by up to 0.6 in the five where those were compared, while another choice of orbitals often changes a share by 10 to 60% of itself."}, "notes": ["Our DFT code projects the states on free atoms' orbitals, made orthogonal by Löwdin's method, and our own script averages over energy, so counts and shares are approximate.", "A shell's centre is the mean energy of the middle 80% of its filled states, over all its element's atoms, and its marks are the means around their 10% and 90% points. Its count includes its share of the bonds, so a formally empty shell has one too.", "What a shell has below the lowest energy that is counted, as in the 2s bands of N, O and F, is left out, so its count can be short.", "Energies are from the valence-band top, and states are counted down to −12 eV. A shell may have gaps between its marks, so its centre is a mean and needn't be a level. Weight in a distant band can pull a mark far out, and the centre too.", "The U lowers the filled states of the shell that it acts on and raises the empty ones, so these figures depend on its size.", "The shares of the highest filled and the lowest empty state are means over any states that are degenerate with them. Those within 0.3 eV can differ, since a flatter band nearby can outweigh that state.", "The rest of the states lies in shells that aren't named, such as most elements' outer s, or in no orbital, as between the atoms. Most metals' empty p shells aren't projected on, so their neighbours' counts and shares take in part of that weight.", "The remaining notes are on the crystal's structure and ground state.", "In our tests on oxides, the gap in r²SCAN with a U missed measured ones by 0.5 eV on average, and was about as often too wide as too narrow.", "r²SCAN+U can choose the wrong magnetic order, or give one to a crystal that really has none."], "structure": {"cell": {"a": 9.728, "b": 5.602, "c": 5.702, "beta": 123.56}, "sites": [["Li", "2a", 0, 0, 0], ["Li", "4e", 0.25, 0.25, 0], ["Co", "2c", 0, 0, 0.5], ["Co", "4f", 0.25, 0.25, 0.5], ["Mn", "2d", 0, 0.5, 0.5], ["O", "4i", 0.233, 0, 0.7108], ["O", "4i", 0.2632, 0, 0.2812], ["O", "8j", 0.0125, 0.2494, 0.287]], "relaxed_in": "r²SCAN+U (U = 2.3 eV on Co and 1.7 eV on Mn)", "starting_structure": "a calculated one from the Materials Project"}, "values": {"filled_shells": {"Co 3d": {"electrons_per_atom": 7.2, "centre_eV": -2.08, "lower_mark_eV": -5.2, "upper_mark_eV": -0.4}, "Mn 3d": {"electrons_per_atom": 4.8, "centre_eV": -4.44, "lower_mark_eV": -6.6, "upper_mark_eV": -1.8}, "O 2p": {"electrons_per_atom": 5.0, "centre_eV": -3.43, "lower_mark_eV": -5.8, "upper_mark_eV": -0.9}}, "shares_within_0.3_eV_of_the_valence_band_top_percent": {"Co 3d": 57, "O 2p": 41, "Mn 3d": 1, "the rest": 2}, "shares_within_0.3_eV_of_the_conduction_band_bottom_percent": {"Mn 3d": 51, "O 2p": 39, "Co 3d": 3, "the rest": 7}, "shares_of_the_highest_filled_state_percent": {"Co 3d": 60, "O 2p": 39, "the rest": 1}, "shares_of_the_lowest_empty_state_percent": {"Mn 3d": 53, "O 2p": 35, "Co 3d": 3, "the rest": 10}}, "ground_state": {"method": "r²SCAN+U", "program": "our DFT code", "energy_above_hull_meV_per_atom": 37, "magnetic_order": "antiferromagnetic"}, "run_times": {"this_property": ["Our DFT code, r²SCAN+U single point with density of states (30 atoms, 100 k-points, 700-point k-mesh for the density of states, spin-polarised): 7.7 min on 16 vCPUs (Intel Xeon)."]}}